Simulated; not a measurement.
{"subject": "Diffusion of W in place of Ta, with one Ta vacancy, along the (10-12) twin boundary of TaN (WC type)", "series": ["Vacancies, alone or with a guest, diffusing along the (10-12) twin boundary of TaN (WC type), in which the moving element changes", "Diffusion of W in place of Ta, with one Ta vacancy, along grain boundaries of TaN (WC type), in which the boundary changes"], "method": "Plane-wave PAW r²SCAN in our DFT code, at a cutoff of 510 eV, with no spin–orbit coupling, zero-point energy, tunnelling or entropy. The periodic cell has 176 sites and one defect, 8.3 Å from its images. Its size is fixed, as are the atoms at its second boundary, 14.3 Å away. The perfect crystal's cell has 128 sites, and meshes that are about as dense. A learned potential proposed the defect's forms and the hops between them, some of several atoms at once, within about 4.5 Å of the boundary. An optimiser of ours then relaxed on r²SCAN's forces the forms that might be lowest, and the forms and saddles of the lowest routes, aiming at 0.03 eV/Å, on 5 k-points and with a Gaussian smearing of 0.25 eV. Those runs had no spin. It passed by those of the host's hops that the potential, corrected by the case's DFT results, put about 0.3 eV or more under their route's top. Hops in which atoms pass from site to site in a ring round the cell were left out. Each relaxed hop was traced from end to end, in steps that move no atom by more than about 1 Å, so a short one may have no points but its ends and its top. No frequencies were calculated. Each energy is a single point on 29 k-points, with a search for lower electronic states, extrapolated from a smearing of 0.15 eV. There the program solves a few k-points and interpolates to the rest, and the search's trials take a coarser mesh. The other methods are such single points on r²SCAN's deciding structures, on 29 k-points, scaled to their own volume of TaN: PBEsol (480 eV, lengths × 0.9954) and RPBE (480 eV, lengths × 1.0098). Lengths, charges and moments are r²SCAN's. A route is a chain of hops that carries W on without end, at least partly along the named direction, and its migration barrier is its highest point over that defect's lowest form. A guest and its vacancy or extra atom travel together, within about half the cell's width, so routes on which they part are left out. Of the host's atoms only Ta was sent from site to site, so forms and routes with antisites weren't sought, though any that turned up count. They could raise or lower the barrier. Each migration barrier counts from the lowest state in its own cell, so where the boundary binds the mover it can have a higher one than the crystal and still carry more.", "known_errors": "In random cases without a gap, a second search, twice as hard and on another potential, changed the easiest direction's value by 0.03 eV on average (2% of the mean value), and by over 0.1 eV in 4 of 32, and the other direction's by 0.02 eV on average (1% of the mean value), and by over 0.1 eV in 3 of 32. In tests, mostly of metals' grain boundaries, a new search in a cell of about twice the area changed the easiest direction's value by 0.15 eV on average (8% of the mean value), and by over 0.1 eV in 7 of 12, and the other direction's by 0.13 eV on average (6% of the mean value), and by over 0.1 eV in 3 of 11. One ordered boundary or interface at 0 K isn't a real one, which is more disordered and has many routes.", "lab_check": "Too few measurements could be compared to pass or fail our migration barriers in conducting compounds. The mean error of r²SCAN was 1.56 eV for 3 loosely measured activation energies of guests in films of TiN (205% of their size, with all of ours too high). Such measurements disagree widely, and a film may have open gaps between its grains.", "clean_boundary": {"method": "r²SCAN", "crystal": "WC type", "disorientation_deg": 82.25, "energy_J_m2": 1.331, "excess_volume_A": 0.49, "work_of_separation_J_m2": 5.27, "roomiest_hole_radius_A": 2.19, "roomiest_hole_radius_in_the_bulk_A": 1.84, "repeat_in_coincidence_cells": 1, "found_by": "A search of 13,492 trials on interatomic potentials, ranked by the learned PET-MAD, varied the grains' slide, the boundary's number of atoms and its repeat, at the crystal's composition. r²SCAN relaxed the lowest candidates, and this is the lowest of those that ended soundly, or the simplest that ties with it."}, "doubts": ["Some of these results are doubtful; see the notes after them."], "in_the_perfect_crystal": [{"defect": "W in place of Ta, with one Ta vacancy", "searched": {"PET-MAD": {"starts": 41, "forms": 15, "paths": 63}, "r²SCAN": {"forms": 12, "paths": 3, "further_tops_looked_at": 2}}, "forms": [{"form": "A", "W": {"neighbours_A": {"N": [2.13, 2.2, 2.2, 2.21, 2.22, 2.22]}, "next_atom_beyond_those_A": 2.88, "Voronoi_volume_A3": 10.4, "from_the_nearest_Ta_site_A": 0.01, "Bader_charge_e": 1.34, "moment_muB": -0.0}, "emptiest_Ta_site_before_it_was_emptied": {"neighbours_A": {"N": [2.23, 2.23, 2.23, 2.23, 2.23, 2.23]}, "next_atom_beyond_those_A": 2.88, "Voronoi_volume_A3": 10.8}, "nearest_atom_to_that_site_now_A": 2.32, "W_to_that_A": 4.12, "over_the_lowest_form_eV": {"r²SCAN": 0.0}}, {"form": "B", "W": {"neighbours_A": {"N": [2.21, 2.21, 2.21, 2.21, 2.21, 2.23]}, "next_atom_beyond_those_A": 2.88, "Voronoi_volume_A3": 10.6, "from_the_nearest_Ta_site_A": 0.0, "Bader_charge_e": 1.28, "moment_muB": -0.01}, "emptiest_Ta_site_before_it_was_emptied": {"neighbours_A": {"N": [2.23, 2.23, 2.23, 2.23, 2.23, 2.23]}, "next_atom_beyond_those_A": 2.88, "Voronoi_volume_A3": 10.8}, "nearest_atom_to_that_site_now_A": 2.33, "W_to_that_A": 5.85, "over_the_lowest_form_eV": {"r²SCAN": 0.07}}, {"form": "C", "W": {"neighbours_A": {"N": [2.18, 2.18, 2.18, 2.25, 2.25, 2.25]}, "next_atom_beyond_those_A": 2.93, "Voronoi_volume_A3": 10.7, "from_the_nearest_Ta_site_A": 0.08, "Bader_charge_e": 1.41, "moment_muB": -0.01}, "emptiest_Ta_site_before_it_was_emptied": {"neighbours_A": {"N": [2.23, 2.23, 2.23, 2.23, 2.23, 2.23]}, "next_atom_beyond_those_A": 2.88, "Voronoi_volume_A3": 10.8}, "nearest_atom_to_that_site_now_A": 2.31, "W_to_that_A": 2.8, "over_the_lowest_form_eV": {"r²SCAN": 0.08}}, {"form": "D", "W": {"neighbours_A": {"N": [2.2, 2.2, 2.2, 2.2, 2.2, 2.2]}, "next_atom_beyond_those_A": 2.88, "Voronoi_volume_A3": 10.5, "from_the_nearest_Ta_site_A": 0.0, "Bader_charge_e": 1.31, "moment_muB": -0.0}, "emptiest_Ta_site_before_it_was_emptied": {"neighbours_A": {"N": [2.23, 2.23, 2.23, 2.23, 2.23, 2.23]}, "next_atom_beyond_those_A": 2.88, "Voronoi_volume_A3": 10.8}, "nearest_atom_to_that_site_now_A": 2.32, "W_to_that_A": 5.87, "over_the_lowest_form_eV": {"r²SCAN": 0.09}}, {"form": "E", "W": {"neighbours_A": {"N": [1.93, 1.93, 1.94]}, "next_atom_beyond_those_A": 3.25, "Voronoi_volume_A3": 14.7, "from_the_nearest_Ta_site_A": 1.44, "Bader_charge_e": 1.33}, "emptiest_Ta_site_before_it_was_emptied": {"neighbours_A": {"N": [2.23, 2.23, 2.23, 2.23, 2.23, 2.23]}, "next_atom_beyond_those_A": 2.88, "Voronoi_volume_A3": 10.8}, "nearest_atom_to_that_site_now_A": 1.44, "W_to_that_A": 1.44, "over_the_lowest_form_eV": {"r²SCAN": 1.31}}], "main_hops": [{"hop": 1, "between_forms": ["C", "E"], "atoms_that_move_A": [["W", 1.36]], "W_at_the_top": {"neighbours_A": {"N": [2.01, 2.01, 2.01]}, "next_atom_beyond_those_A": 2.88, "Voronoi_volume_A3": 13.4, "Bader_charge_e": 1.43}, "top_over_its_two_ends_eV": {"r²SCAN": [2.12, 0.89]}, "top_over_the_lowest_form_eV": {"r²SCAN": 2.19}}, {"hop": 2, "between_forms": ["C", "A"], "atoms_that_move_A": [["Ta", 2.86]], "Ta_at_the_top": {"neighbours_A": {"N": [1.96, 1.98]}, "next_atom_beyond_those_A": 2.51, "Voronoi_volume_A3": 12.8, "Bader_charge_e": 1.89, "moment_muB": -0.2}, "top_over_its_two_ends_eV": {"r²SCAN": [3.82, 3.9]}, "top_over_the_lowest_form_eV": {"r²SCAN": 3.9}}], "lowest_route_in_any_direction": {"hops_in_a_repeat": 8, "repeat_A": 2.88, "highest_hop": 2, "migration_barrier_eV": {"r²SCAN": 3.9, "PBEsol": 3.89, "RPBE": 3.66}}}], "at_the_boundary": [{"defect": "W in place of Ta, with one Ta vacancy", "searched": {"PET-MAD": {"starts": 122, "forms": 147, "paths": 843}, "r²SCAN": {"forms": 34, "paths": 26, "further_tops_looked_at": 32}}, "forms": [{"form": "A", "W": {"height_A": 2.34, "neighbours_A": {"N": [2.07, 2.1, 2.18, 2.22, 2.24]}, "next_atom_beyond_those_A": 2.87, "Voronoi_volume_A3": 12.0, "from_the_nearest_Ta_site_A": 0.02, "Bader_charge_e": 1.0}, "emptiest_Ta_site_before_it_was_emptied": {"height_A": 1.01, "neighbours_A": {"N": [2.14, 2.14, 2.26, 2.27, 2.27]}, "next_atom_beyond_those_A": 2.94, "Voronoi_volume_A3": 13.3}, "nearest_atom_to_that_site_now_A": 2.21, "W_to_that_A": 4.09, "over_the_lowest_form_eV": {"r²SCAN": 0.0}}, {"form": "B", "W": {"height_A": 0.16, "neighbours_A": {"N": [1.95, 2.14, 2.14, 2.19, 2.19]}, "next_atom_beyond_those_A": 2.94, "Voronoi_volume_A3": 11.9, "from_the_nearest_Ta_site_A": 0.09, "Bader_charge_e": 1.63}, "emptiest_Ta_site_before_it_was_emptied": {"height_A": 1.01, "neighbours_A": {"N": [2.14, 2.14, 2.26, 2.27, 2.27]}, "next_atom_beyond_those_A": 2.94, "Voronoi_volume_A3": 13.3}, "nearest_atom_to_that_site_now_A": 2.21, "W_to_that_A": 2.9, "over_the_lowest_form_eV": {"r²SCAN": 0.83}}, {"form": "C", "W": {"height_A": 0.16, "neighbours_A": {"N": [2.01, 2.09, 2.1, 2.27, 2.35]}, "next_atom_beyond_those_A": 2.92, "Voronoi_volume_A3": 12.4, "from_the_nearest_Ta_site_A": 0.11, "Bader_charge_e": 1.34}, "emptiest_Ta_site_before_it_was_emptied": {"height_A": 1.01, "neighbours_A": {"N": [2.14, 2.14, 2.26, 2.27, 2.27]}, "next_atom_beyond_those_A": 2.94, "Voronoi_volume_A3": 13.3}, "nearest_atom_to_that_site_now_A": 2.21, "W_to_that_A": 4.25, "over_the_lowest_form_eV": {"r²SCAN": 0.85}}, {"form": "D", "W": {"height_A": 1.01, "neighbours_A": {"N": [1.99, 2.15, 2.16, 2.26, 2.37]}, "next_atom_beyond_those_A": 2.91, "Voronoi_volume_A3": 13.1, "from_the_nearest_Ta_site_A": 0.14, "Bader_charge_e": 1.24}, "emptiest_Ta_site_before_it_was_emptied": {"height_A": 1.01, "neighbours_A": {"N": [2.14, 2.14, 2.26, 2.27, 2.27]}, "next_atom_beyond_those_A": 2.94, "Voronoi_volume_A3": 13.3}, "nearest_atom_to_that_site_now_A": 2.19, "W_to_that_A": 2.8, "over_the_lowest_form_eV": {"r²SCAN": 0.85}}, {"form": "E", "W": {"height_A": 1.21, "neighbours_A": {"N": [2.16, 2.19, 2.19, 2.2, 2.2]}, "next_atom_beyond_those_A": 2.87, "Voronoi_volume_A3": 13.1, "from_the_nearest_Ta_site_A": 0.22, "Bader_charge_e": 1.17}, "emptiest_Ta_site_before_it_was_emptied": {"height_A": 3.63, "neighbours_A": {"N": [2.04, 2.22, 2.22, 2.23, 2.24, 2.24]}, "next_atom_beyond_those_A": 2.88, "Voronoi_volume_A3": 10.5}, "nearest_atom_to_that_site_now_A": 1.99, "W_to_that_A": 2.72, "over_the_lowest_form_eV": {"r²SCAN": 1.34}}, {"form": "F", "W": {"height_A": 0.94, "neighbours_A": {"N": [2.01, 2.01, 2.14, 2.34, 2.34]}, "next_atom_beyond_those_A": 2.91, "Voronoi_volume_A3": 12.8, "from_the_nearest_Ta_site_A": 0.22, "Bader_charge_e": 1.43}, "emptiest_Ta_site_before_it_was_emptied": {"height_A": 0.21, "neighbours_A": {"N": [2.04, 2.12, 2.12, 2.29, 2.29]}, "next_atom_beyond_those_A": 2.94, "Voronoi_volume_A3": 12.5}, "nearest_atom_to_that_site_now_A": 1.98, "W_to_that_A": 2.78, "over_the_lowest_form_eV": {"r²SCAN": 1.7}}, {"form": "G", "W": {"height_A": 0.22, "neighbours_A": {"N": [1.99, 2.01, 2.09, 2.31, 2.38]}, "next_atom_beyond_those_A": 2.93, "Voronoi_volume_A3": 12.4, "from_the_nearest_Ta_site_A": 0.1, "Bader_charge_e": 1.58}, "emptiest_Ta_site_before_it_was_emptied": {"height_A": 0.21, "neighbours_A": {"N": [2.04, 2.12, 2.12, 2.29, 2.29]}, "next_atom_beyond_those_A": 2.94, "Voronoi_volume_A3": 12.5}, "nearest_atom_to_that_site_now_A": 1.97, "W_to_that_A": 2.89, "over_the_lowest_form_eV": {"r²SCAN": 1.85}}, {"form": "H", "W": {"height_A": 1.14, "neighbours_A": {"N": [2.18, 2.19, 2.2, 2.21, 2.21]}, "next_atom_beyond_those_A": 2.79, "Voronoi_volume_A3": 13.0, "from_the_nearest_Ta_site_A": 0.13, "Bader_charge_e": 1.0, "moment_muB": -0.0}, "emptiest_Ta_site_before_it_was_emptied": {"height_A": 3.63, "neighbours_A": {"N": [2.04, 2.22, 2.22, 2.23, 2.24, 2.24]}, "next_atom_beyond_those_A": 2.88, "Voronoi_volume_A3": 10.5}, "nearest_atom_to_that_site_now_A": 1.53, "W_to_that_A": 4.1, "host_atoms_well_off_their_sites": 1, "over_the_lowest_form_eV": {"r²SCAN": 3.65}}], "main_hops": [{"hop": 1, "between_forms": ["D", "D"], "atoms_that_move_A": [["W", 2.66]], "W_at_the_top": {"height_A": 0.96, "neighbours_A": {"N": [1.93, 1.98]}, "next_atom_beyond_those_A": 2.56, "Voronoi_volume_A3": 17.6, "Bader_charge_e": 0.75, "moment_muB": 0.58}, "top_over_its_two_ends_eV": {"r²SCAN": [2.74, 2.74]}, "top_over_the_lowest_form_eV": {"r²SCAN": 3.6}}, {"hop": 2, "between_forms": ["one that isn't listed", "H"], "atoms_that_move_A": [["Ta", 1.47]], "Ta_at_the_top": {"height_A": 3.45, "neighbours_A": {"N": [2.0, 2.03, 2.03]}, "next_atom_beyond_those_A": 2.37, "Voronoi_volume_A3": 11.6, "Bader_charge_e": 2.11, "moment_muB": 0.02}, "top_over_the_lowest_form_eV": {"r²SCAN": 3.84}}, {"hop": 3, "between_forms": ["H", "E"], "atoms_that_move_A": [["Ta", 1.51]], "Ta_at_the_top": {"height_A": 3.47, "neighbours_A": {"N": [2.0, 2.02, 2.04]}, "next_atom_beyond_those_A": 2.37, "Voronoi_volume_A3": 11.7, "Bader_charge_e": 2.09, "moment_muB": 0.02}, "top_over_its_two_ends_eV": {"r²SCAN": [0.22, 2.53]}, "top_over_the_lowest_form_eV": {"r²SCAN": 3.87}}, {"hop": 4, "between_forms": ["B", "F"], "atoms_that_move_A": [["W", 2.69]], "W_at_the_top": {"height_A": 0.22, "neighbours_A": {"N": [1.83, 1.88, 1.88]}, "next_atom_beyond_those_A": 3.06, "Voronoi_volume_A3": 14.3, "Bader_charge_e": 1.86, "moment_muB": 0.56}, "top_over_its_two_ends_eV": {"r²SCAN": [3.34, 2.47]}, "top_over_the_lowest_form_eV": {"r²SCAN": 4.17}}, {"hop": 5, "between_forms": ["C", "G"], "atoms_that_move_A": [["Ta", 2.52]], "Ta_at_the_top": {"height_A": 0.23, "neighbours_A": {"N": [1.87, 1.92, 1.92]}, "next_atom_beyond_those_A": 3.06, "Voronoi_volume_A3": 14.6, "Bader_charge_e": 2.14}, "top_over_its_two_ends_eV": {"r²SCAN": [3.36, 2.36]}, "top_over_the_lowest_form_eV": {"r²SCAN": 4.21}}, {"hop": 6, "between_forms": ["one that isn't listed", "one that isn't listed"], "atoms_that_move_A": [["Ta", 1.51]], "Ta_at_the_top": {"height_A": 3.46, "neighbours_A": {"N": [2.01, 2.02, 2.03]}, "next_atom_beyond_those_A": 2.37, "Voronoi_volume_A3": 11.7, "Bader_charge_e": 2.1, "moment_muB": 0.02}, "top_over_the_lowest_form_eV": {"r²SCAN": 4.26}}, {"hop": 7, "between_forms": ["G", "C"], "atoms_that_move_A": [["Ta", 3.59]], "Ta_at_the_top": {"height_A": 0.44, "neighbours_A": {"N": [2.07, 2.12]}, "next_atom_beyond_those_A": 2.77, "Voronoi_volume_A3": 15.2, "Bader_charge_e": 1.17}, "top_over_its_two_ends_eV": {"r²SCAN": [2.45, 3.45]}, "top_over_the_lowest_form_eV": {"r²SCAN": 4.3}}], "lowest_route_along_[1-210]": {"hops_in_a_repeat": 7, "repeat_A": {"[1-210]": 2.94, "[10-1-1]": 0.0}, "highest_hop": 3, "migration_barrier_eV": {"r²SCAN": 3.87, "PBEsol": 3.52, "RPBE": 3.43}}, "lowest_route_along_[10-1-1]": {"hops_in_a_repeat": 19, "repeat_A": {"[1-210]": 0.0, "[10-1-1]": 5.85}, "highest_hop": 7, "migration_barrier_eV": {"r²SCAN": 4.3, "PBEsol": 4.36, "RPBE": 3.78}}}], "result": {"in the perfect crystal": {"migration_barrier_eV": {"r²SCAN": 3.9, "PBEsol": 3.89, "RPBE": 3.66}}, "along [1-210]": {"migration_barrier_eV": {"r²SCAN": 3.87, "PBEsol": 3.52, "RPBE": 3.43}}, "along [10-1-1]": {"migration_barrier_eV": {"r²SCAN": 4.3, "PBEsol": 4.36, "RPBE": 3.78}}, "segregation_energy_eV_negative_if_bound": {"r²SCAN": -1.18, "PBEsol": -0.82, "RPBE": -0.94}, "easiest_top_over_the_lowest_state_in_the_perfect_crystal_eV": {"r²SCAN": 2.69, "PBEsol": 2.7, "RPBE": 2.49}, "easiest_direction_less_the_perfect_crystal_eV": {"r²SCAN": -0.03, "PBEsol": -0.37, "RPBE": -0.23}, "agreement": "In PBEsol and RPBE the migration barrier is lower along the boundary. In r²SCAN the difference is within 0.05 eV of zero. They span 0.34 eV, or 92% of the largest.", "with_the_segregation_energy_counted": {"about": "That difference plus the segregation energy is the change in the activation energy of the flux that this defect carries, while it's dilute and in equilibrium with the perfect crystal. A strongly bound one soon fills its sites, and then gains less. Another defect may carry more.", "easiest_direction_less_the_perfect_crystal_eV": {"r²SCAN": -1.21, "PBEsol": -1.18, "RPBE": -1.17}, "agreement": "The methods agree on the sign. In r²SCAN, PBEsol and RPBE that flux has a lower activation energy along the boundary. They span 0.04 eV, or 3% of the largest."}, "second_code": "On the same structures and the relaxations' k-points, r²SCAN gives the easiest route a migration barrier of 3.86 eV in our DFT code and 3.88 eV in VASP, 0% apart.", "log10_rates": {"about": "The common logarithm of (kT/h) exp(−E/kT), per second, with that migration barrier as E. The prefactor is assumed, and entropies and correlation are left out, so it may be off by a few powers of ten. It's for a defect that is already there.", "at_100_C": {"easiest direction": {"r²SCAN": -39.4, "PBEsol": -34.7, "RPBE": -33.4, "spread": 6.0}, "perfect crystal": {"r²SCAN": -39.8, "PBEsol": -39.6, "RPBE": -36.5, "spread": 3.3}}, "at_400_C": {"easiest direction": {"r²SCAN": -15.8, "PBEsol": -13.2, "RPBE": -12.5, "spread": 3.3}, "perfect crystal": {"r²SCAN": -16.1, "PBEsol": -16.0, "RPBE": -14.3, "spread": 1.8}}}}, "structures": {"of": "W in place of Ta, with one Ta vacancy, at the boundary, relaxed in r²SCAN", "cell_A": [[5.873, 5.8473, 0.0], [-5.873, 5.8473, 0.0], [0.0, 0.0, 28.5803]], "boundary_at_z_A": 14.29, "symbols": "N N N N N N N N N N N N Ta Ta Ta Ta Ta Ta Ta Ta Ta Ta Ta Ta N N N N N N N N N N N N N N N N N N N N N N N N N N N N N N N N N N N N N N N N N N N N N N N N N N N N N N N N N N N N N N N N N N N N N N N N N N N N Ta Ta Ta Ta Ta Ta Ta Ta Ta Ta Ta Ta Ta Ta Ta Ta Ta Ta Ta Ta Ta Ta Ta Ta Ta Ta Ta Ta Ta Ta Ta Ta Ta Ta Ta Ta Ta Ta Ta Ta Ta Ta Ta Ta Ta Ta Ta Ta Ta Ta Ta Ta Ta Ta Ta Ta Ta Ta Ta Ta Ta Ta Ta Ta Ta Ta Ta Ta Ta Ta Ta Ta Ta Ta W", "lowest_form_A": [[-2.94, 6.3, 0.2], [-2.94, 9.8, 1.61], [-1.47, 10.99, 26.83], [0.0, 0.46, 0.2], [-0.0, 3.95, 1.61], [1.47, 5.14, 26.83], [-0.0, 6.3, 0.2], [-0.0, 9.8, 1.61], [1.47, 10.99, 26.83], [2.94, 6.3, 0.2], [2.94, 9.8, 1.61], [4.4, 10.99, 26.83], [-1.47, 10.4, 0.21], [-2.94, 7.7, 1.79], [-1.47, 7.28, 27.57], [1.47, 4.55, 0.21], [0.0, 1.85, 1.79], [1.47, 1.44, 27.57], [1.47, 10.4, 0.21], [-0.0, 7.7, 1.79], [1.47, 7.28, 27.57], [4.4, 10.4, 0.21], [2.94, 7.7, 1.79], [4.4, 7.28, 27.57], [-1.47, 6.34, 2.82], [-2.94, 8.54, 4.01], [-1.47, 10.77, 5.24], [-2.94, 7.13, 6.5], [-1.47, 9.35, 7.76], [-2.94, 11.57, 9.0], [-1.48, 7.93, 10.27], [-2.92, 10.14, 11.55], [-1.49, 6.62, 12.54], [-2.95, 11.18, 14.42], [-2.93, 7.76, 15.88], [-1.47, 11.24, 17.07], [-2.93, 9.01, 18.28], [-1.47, 6.79, 19.53], [-2.94, 10.42, 20.78], [-1.47, 8.2, 22.04], [-2.94, 5.98, 23.29], [-1.47, 9.6, 24.54], [-2.94, 7.39, 25.83], [1.47, 0.49, 2.82], [0.0, 2.7, 4.01], [1.47, 4.92, 5.24], [0.0, 1.29, 6.5], [1.47, 3.51, 7.75], [-0.01, 5.72, 9.02], [1.48, 2.09, 10.26], [0.08, 4.29, 11.48], [1.5, 0.75, 12.53], [0.04, 5.42, 14.53], [-0.0, 1.92, 15.88], [1.47, 5.36, 17.11], [-0.0, 3.16, 18.29], [1.47, 0.94, 19.52], [0.0, 4.57, 20.78], [1.47, 2.35, 22.04], [0.0, 0.13, 23.29], [1.47, 3.76, 24.54], [0.0, 1.54, 25.83], [1.47, 6.34, 2.82], [-0.0, 8.54, 4.01], [1.47, 10.77, 5.24], [-0.0, 7.13, 6.5], [1.46, 9.35, 7.75], [-0.0, 11.57, 9.0], [1.46, 7.94, 10.25], [-0.02, 10.17, 11.53], [1.45, 6.58, 12.53], [0.01, 11.19, 14.41], [-0.0, 7.75, 15.88], [1.46, 11.21, 17.11], [-0.0, 9.01, 18.28], [1.47, 6.78, 19.52], [0.0, 10.42, 20.78], [1.47, 8.2, 22.04], [0.0, 5.98, 23.29], [1.47, 9.6, 24.54], [0.0, 7.39, 25.83], [4.4, 6.34, 2.82], [2.94, 8.54, 4.01], [4.4, 10.77, 5.24], [2.93, 7.14, 6.5], [4.4, 9.35, 7.75], [2.94, 11.56, 9.02], [4.41, 7.96, 10.25], [2.85, 10.13, 11.48], [4.41, 6.62, 12.54], [2.88, 11.28, 14.53], [2.94, 7.76, 15.88], [4.4, 11.24, 17.11], [2.94, 9.01, 18.29], [4.4, 6.79, 19.52], [2.94, 10.42, 20.78], [4.4, 8.2, 22.04], [2.94, 5.98, 23.29], [4.4, 9.6, 24.54], [2.94, 7.39, 25.83], [-1.47, 9.98, 3.15], [-2.94, 6.38, 4.39], [-1.47, 8.59, 5.66], [-2.94, 10.8, 6.91], [-1.47, 7.16, 8.18], [-2.93, 9.38, 9.43], [-1.47, 11.61, 10.66], [-1.47, 10.22, 13.24], [-1.47, 6.99, 14.48], [-2.94, 9.84, 16.06], [-1.47, 7.58, 17.43], [-2.93, 11.18, 18.66], [-1.47, 8.96, 19.94], [-2.94, 6.75, 21.19], [-1.47, 10.38, 22.45], [-2.94, 8.16, 23.71], [-1.47, 5.95, 24.95], [-2.94, 9.56, 26.25], [1.47, 4.14, 3.15], [0.0, 0.53, 4.38], [1.47, 2.74, 5.66], [-0.0, 4.95, 6.91], [1.47, 1.32, 8.17], [0.01, 3.54, 9.43], [1.47, 5.74, 10.66], [0.05, 2.13, 11.94], [1.28, 4.44, 13.29], [1.46, 1.36, 14.48], [0.04, 4.04, 16.07], [1.47, 1.72, 17.42], [-0.0, 5.33, 18.67], [1.47, 3.12, 19.94], [0.0, 0.9, 21.19], [1.47, 4.53, 22.45], [0.0, 2.32, 23.71], [1.47, 0.1, 24.95], [0.0, 3.71, 26.25], [1.47, 9.98, 3.15], [-0.0, 6.38, 4.39], [1.47, 8.59, 5.66], [-0.0, 10.8, 6.91], [1.46, 7.17, 8.17], [-0.01, 9.38, 9.43], [1.46, 11.59, 10.66], [-0.03, 8.0, 11.95], [1.66, 10.29, 13.29], [1.48, 7.21, 14.48], [0.01, 9.84, 16.06], [1.47, 7.57, 17.42], [-0.0, 11.18, 18.66], [1.47, 8.96, 19.94], [0.0, 6.75, 21.19], [1.47, 10.38, 22.45], [0.0, 8.16, 23.71], [1.47, 5.95, 24.95], [0.0, 9.56, 26.25], [4.4, 9.98, 3.15], [2.94, 6.38, 4.38], [4.4, 8.59, 5.66], [2.94, 10.8, 6.91], [4.4, 7.17, 8.16], [2.93, 9.38, 9.43], [4.4, 11.55, 10.74], [2.9, 7.97, 11.95], [4.4, 6.99, 14.51], [2.89, 9.89, 16.07], [4.4, 7.59, 17.42], [2.94, 11.18, 18.67], [4.4, 8.96, 19.94], [2.94, 6.75, 21.19], [4.4, 10.38, 22.45], [2.94, 8.16, 23.71], [4.4, 5.95, 24.95], [2.94, 9.56, 26.25], [-2.92, 8.0, 11.95]], "top_of_the_easiest_route_A": [[-2.94, 6.3, 0.2], [-2.94, 9.8, 1.61], [-1.47, 10.99, 26.83], [0.0, 0.46, 0.2], [0.0, 3.95, 1.61], [1.47, 5.14, 26.83], [0.0, 6.3, 0.2], [0.0, 9.8, 1.61], [1.47, 10.99, 26.83], [2.94, 6.3, 0.2], [2.94, 9.8, 1.61], [4.4, 10.99, 26.83], [-1.47, 10.4, 0.21], [-2.94, 7.7, 1.79], [-1.47, 7.28, 27.57], [1.47, 4.55, 0.21], [0.0, 1.85, 1.79], [1.47, 1.44, 27.57], [1.47, 10.4, 0.21], [0.0, 7.7, 1.79], [1.47, 7.28, 27.57], [4.4, 10.4, 0.21], [2.94, 7.7, 1.79], [4.4, 7.28, 27.57], [-1.46, 6.34, 2.83], [-2.93, 8.54, 4.01], [-1.46, 10.77, 5.24], [-2.93, 7.14, 6.5], [-1.45, 9.36, 7.78], [-2.92, 11.54, 8.87], [-1.44, 7.95, 10.26], [-2.92, 9.98, 11.61], [-1.43, 6.56, 12.52], [-2.95, 11.25, 14.45], [-2.96, 7.78, 15.86], [-1.49, 11.24, 17.09], [-2.96, 9.02, 18.27], [-1.49, 6.79, 19.51], [-2.95, 10.42, 20.77], [-1.48, 8.2, 22.03], [-2.95, 5.98, 23.28], [-1.48, 9.61, 24.54], [-2.94, 7.39, 25.83], [1.47, 0.49, 2.83], [0.0, 2.7, 4.02], [1.48, 4.93, 5.24], [0.01, 1.29, 6.52], [1.48, 3.52, 7.77], [-0.05, 5.74, 8.94], [1.45, 2.11, 10.25], [-0.07, 4.24, 11.64], [1.38, 0.71, 12.5], [-0.02, 5.4, 14.47], [-0.04, 1.92, 15.86], [1.45, 5.38, 17.08], [-0.02, 3.17, 18.27], [1.45, 0.94, 19.51], [-0.02, 4.57, 20.77], [1.46, 2.35, 22.03], [-0.01, 0.14, 23.28], [1.46, 3.76, 24.54], [-0.0, 1.54, 25.83], [1.47, 6.34, 2.83], [0.01, 8.54, 4.01], [1.48, 10.77, 5.24], [0.01, 7.14, 6.51], [1.48, 9.35, 7.76], [0.09, 11.57, 8.94], [1.52, 8.01, 10.26], [0.05, 10.11, 11.54], [1.48, 6.55, 12.48], [-0.05, 11.29, 14.48], [-0.03, 7.78, 15.87], [1.44, 11.23, 17.09], [-0.02, 9.02, 18.27], [1.45, 6.79, 19.51], [-0.02, 10.42, 20.77], [1.46, 8.2, 22.03], [-0.01, 5.98, 23.28], [1.46, 9.61, 24.54], [-0.0, 7.39, 25.83], [4.41, 6.34, 2.83], [2.94, 8.54, 4.02], [4.41, 10.77, 5.25], [2.95, 7.14, 6.53], [4.42, 9.36, 7.78], [2.95, 11.59, 9.0], [4.4, 8.1, 10.25], [2.93, 10.26, 11.52], [4.26, 6.5, 12.38], [2.9, 11.28, 14.45], [2.91, 7.76, 15.86], [4.38, 11.23, 17.08], [2.92, 9.02, 18.27], [4.39, 6.79, 19.51], [2.92, 10.42, 20.77], [4.39, 8.2, 22.03], [2.93, 5.98, 23.28], [4.4, 9.61, 24.54], [2.93, 7.39, 25.83], [-1.46, 9.99, 3.15], [-2.93, 6.38, 4.39], [-1.46, 8.59, 5.66], [-2.92, 10.81, 6.9], [-1.46, 7.18, 8.17], [-2.93, 9.38, 9.43], [-3.39, 11.76, 10.82], [-2.96, 7.95, 11.96], [-1.49, 7.14, 14.47], [-2.96, 9.88, 16.03], [-1.49, 7.59, 17.41], [-2.96, 11.19, 18.65], [-1.49, 8.97, 19.93], [-2.95, 6.75, 21.18], [-1.48, 10.38, 22.44], [-2.94, 8.17, 23.7], [-1.48, 5.95, 24.95], [-2.94, 9.56, 26.24], [1.47, 4.14, 3.15], [0.0, 0.53, 4.39], [1.48, 2.74, 5.67], [0.0, 4.96, 6.92], [1.48, 1.33, 8.16], [0.03, 3.62, 9.48], [-0.12, 2.12, 11.93], [1.48, 4.42, 13.23], [1.43, 1.32, 14.46], [-0.02, 4.02, 16.06], [1.45, 1.74, 17.4], [-0.02, 5.34, 18.65], [1.45, 3.12, 19.92], [-0.02, 0.91, 21.18], [1.46, 4.53, 22.44], [-0.01, 2.32, 23.7], [1.46, 0.1, 24.95], [-0.0, 3.71, 26.24], [1.47, 9.98, 3.15], [0.01, 6.38, 4.39], [1.48, 8.58, 5.68], [0.02, 10.81, 6.92], [1.47, 7.15, 8.21], [0.03, 9.42, 9.45], [1.45, 11.59, 10.63], [0.03, 8.02, 11.98], [1.36, 10.32, 13.26], [1.44, 7.11, 14.48], [-0.03, 9.88, 16.04], [1.44, 7.59, 17.41], [-0.02, 11.19, 18.65], [1.45, 8.97, 19.93], [-0.01, 6.75, 21.18], [1.46, 10.38, 22.44], [-0.01, 8.17, 23.7], [1.46, 5.95, 24.95], [-0.0, 9.56, 26.24], [4.41, 9.98, 3.16], [2.94, 6.38, 4.39], [4.41, 8.58, 5.69], [2.95, 10.8, 6.91], [4.44, 7.15, 8.27], [2.95, 9.42, 9.43], [4.43, 11.61, 10.66], [2.93, 8.16, 12.09], [4.39, 10.29, 13.28], [4.35, 7.08, 14.45], [2.9, 9.87, 16.04], [4.38, 7.58, 17.4], [2.92, 11.18, 18.65], [4.39, 8.97, 19.92], [2.92, 6.75, 21.18], [4.39, 10.38, 22.44], [2.93, 8.17, 23.7], [4.4, 5.95, 24.95], [2.93, 9.56, 26.24], [-1.46, 10.28, 13.14]]}, "notes_on_the_results": {"doubts": ["For W in place of Ta, with one Ta vacancy, in the perfect crystal: the final single point at its highest point in any direction is magnetic, which lowers it by 0.08 eV in r²SCAN, and it wasn't relaxed in that state."]}, "run_times": ["search for forms and paths on the learned potential PET-MAD, 2 runs (175 atoms): 77 to 5,799 s each on 16 vCPUs (AMD EPYC).", "r²SCAN relaxations of forms, paths and saddles in our DFT code, 27 runs (175 atoms): 22 to 255 s each on one H100.", "force constants on the learned potential PET-MAD, from which DFT's optimiser starts, 23 runs (175 atoms): 48 to 270 s each on 8 vCPUs (AMD EPYC, Intel Xeon).", "search for forms and paths on the learned potential PET-MAD, 22 runs (127 to 175 atoms): 2 to 1,621 s each on 8 vCPUs (AMD EPYC, Intel Xeon).", "r²SCAN single point, with a search for lower electronic states, in our DFT code, 22 runs (127 to 175 atoms): 43 to 164 s each on one H100.", "PBEsol stresses of the perfect crystal, for its lattice, in our DFT code (2 atoms): 7 s on 16 vCPUs (AMD EPYC).", "PBEsol single point, with a search for lower electronic states, in our DFT code, 7 runs (127 to 175 atoms): 28 to 52 s each on one H100.", "RPBE stresses of the perfect crystal, for its lattice, in our DFT code (2 atoms): 10 s on 16 vCPUs (AMD EPYC).", "RPBE single point, with a search for lower electronic states, in our DFT code, 7 runs (127 to 175 atoms): 40 to 67 s each on one H100.", "r²SCAN single point, with a search for lower electronic states, in our DFT code, 2 runs (128 to 176 atoms): 491 to 1,677 s each on 16 vCPUs (AMD EPYC, Intel Xeon 6975P-C).", "PBEsol single point, with a search for lower electronic states, in our DFT code, 2 runs (128 to 176 atoms): 308 to 1,180 s each on 16 vCPUs (AMD EPYC, Intel Xeon 6975P-C).", "RPBE single point, with a search for lower electronic states, in our DFT code, 2 runs (128 to 176 atoms): 261 to 1,127 s each on 16 vCPUs (AMD EPYC, Intel Xeon 6975P-C).", "r²SCAN relaxations of forms, paths and saddles in our DFT code, 16 runs (127 atoms): 484 to 2,084 s each on 8 vCPUs (AMD EPYC 9755)."]}